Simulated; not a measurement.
{"formula": "(HNO3)(XeF2)", "space_group": "Pnma", "property": "lattice thermal conductivity", "of": {"temperature_K": 600}, "method": {"name": "the phonons' Boltzmann equation with three-phonon, four-phonon and isotope scattering, and wave-like tunnelling between branches, on forces from r²SCAN+rVV10", "program": "The DFT code, phono3py 4.13 and FourPhonon 1.3, with our own scripts for the force constants", "known_error": "In our tests near 300 K, some in PBEsol, crystals that were too anharmonic for this method or had imaginary modes came out at 0.3 to 4 times the measured value."}, "notes": ["An element's sites are numbered in the order in which the structure lists them.", "Wavevectors q are in the reciprocal axes of the conventional cell.", "The values leave out spin–orbit coupling.", "The remaining notes are on the crystal's structure and ground state.", "In a crystal of molecules, the gap in r²SCAN+rVV10 was typically 35 to 45% narrower than by G₀W₀ in our tests."], "caution": "Some of these results are doubtful; see the notes after them.", "values": {"conductivity_W_per_m_K": null}, "structure": {"cell": {"a": 17.206, "b": 5.517, "c": 4.696}, "sites": [["Xe", "4c", 0.0832, 0.25, 0.2192], ["N", "4c", 0.3252, 0.25, 0.1868], ["H", "4c", 0.2573, 0.25, 0.5026], ["O", "4c", 0.2673, 0.25, 0.0388], ["O", "4c", 0.3146, 0.25, 0.4751], ["O", "4c", 0.3922, 0.25, 0.1116], ["F", "4c", 0.0103, 0.25, 0.8914], ["F", "4c", 0.1612, 0.25, 0.5537]], "relaxed_in": "r²SCAN+rVV10", "starting_structure": "a measured one from the Crystallography Open Database"}, "ground_state": {"method": "r²SCAN+rVV10", "program": "dft", "energy_above_hull_meV_per_atom": 136, "magnetic_order": "none"}, "notes_on_the_results": {"notes": ["The conductivity isn't settled, since at 600 K the calculated widths of its phonons are on average 56.8% of their frequencies, counting none as over 100%, and we trust this perturbation theory only up to 8%. Without four-phonon scattering, whose calculated rates are unsure once they are so high, the mean width would be 9.2%. The fitted force constants give no imaginary phonon.", "Much of the heat would pass by tunnelling between modes, which this method overestimates in a crystal of weakly bound layers, chains or molecules. The solution itself came to 1.35 W/(m K), as a mean over directions. That and the figures below may be far off, and count as no values. In our tests, crystals that were too anharmonic mostly came out at 0.4 to 0.9 times their measured conductivities, but CuI at 4 times. The force constants were fitted to the forces in 46 randomly displaced supercells, with Born charges found by perturbation theory with r²SCAN.", "By direction, the solution came to 2.64 W/(m K) along a, 0.15 along b and 1.26 along c. The lowest isn't settled, since much of it is tunnelling between modes, which this method overestimates across weakly bound layers or chains. The middle principal value, 1.26, may be too high, since 94% of it is tunnelling between modes, which this method overestimates across weakly bound chains or molecules.", "The heat capacity is 2.44 MJ/(m³ K). In displacements as large as classical thermal motion's, the cubic forces are 22% of the harmonic ones. The strongest bonds set that figure, which says little of a loosely held atom. Over all the modes, most of which carry little heat, the phonons' widths are on average 56.8% of their frequencies, and would be 9.2% without four-phonon scattering. Four-phonon collisions make 63% of the scattering of those that carry the heat.", "Half of the heat is carried by phonons below 35 cm⁻¹, and nine tenths below 450, in a spectrum that reaches 3317 and whose widest gap runs from 1707 to 3253. Half is carried by free paths of over 0.92 nm, in modes that hold 1.1% of the heat capacity. Half is carried by phonons that are faster than 1.5 km/s, and half by those that live longer than 0.66 ps. These medians follow whichever modes still carry the heat, so more scattering can raise them.", "By frequency, in steps of 100 cm⁻¹ from zero, the shares of the heat are 80, 2, 2, 0, 9 and 5%, with 2% above 600. By branch, counted from the lowest at each wavevector, the first 6 carry 13, 20, 10, 6, 14 and 2%, and the other 90 together 34%.", "These are the 8 modes with the largest shares of the heat on this mesh of 147 wavevectors, each with its number of equivalent wavevectors, its frequency, speed and lifetime, and their joint share: branch 5 at q = (1/3, 1/7, 0), ×4, 31 cm⁻¹, 2.5 km/s, 1.5 ps, 5.2%; branch 2 at q = (1/3, 0, 0), ×2, 12 cm⁻¹, 1.9 km/s, 5.9 ps, 4.9%; branch 2 at q = (0, 1/7, 0), ×2, 14 cm⁻¹, 1.6 km/s, 5.2 ps, 4.4%; branch 3 at q = (0, 1/7, 0), ×2, 24 cm⁻¹, 2.6 km/s, 1.8 ps, 3.9%; branch 5 at q = (1/3, 1/7, 1/7), ×8, 38 cm⁻¹, 2.2 km/s, 0.67 ps, 3.5%; branch 2 at q = (0, 0, 1/7), ×2, 20 cm⁻¹, 1.9 km/s, 1.8 ps, 2.7%; branch 5 at q = (1/3, 0, 1/7), ×4, 35 cm⁻¹, 2.5 km/s, 0.62 ps, 2.5%; branch 2 at q = (1/3, 1/7, 0), ×4, 18 cm⁻¹, 1.5 km/s, 2.0 ps, 2.4%. The modes nearest Γ also stand for the longer waves that the mesh misses, so their shares, and those of the lowest frequencies, depend on the mesh. The four-phonon rates are sampled at random, so the lifetime and share of a mode that is scattered mostly that way can be far off.", "It would be 37% higher without four-phonon scattering, the same with one isotope of each element, and the same by relaxation times. Tunnelling between modes gives 95% of it, or 1.3 W/(m K), which is left out of the shares of the heat above. In grains of 100 nm, whose walls scatter every phonon, it is 1.35 W/(m K), or 100% as much. That includes 1.3 W/(m K) of tunnelling, which was calculated again with the walls' scattering added to the modes' widths. Of the heat in those grains, tunnelling aside, half is carried below 35 cm⁻¹ and nine tenths below 451, and the lowest three branches carry 43%. Tunnelling isn't calculated again for the mean values without four-phonon scattering and with one isotope of each element, but is held at 1.3 W/(m K).", "By the fitted force constants, the lowest optical mode at Γ is 28 cm⁻¹, moving the atoms mostly along b, with 66% of its kinetic energy on Xe, 20% on F (13% on F1) and 11% on O; and the lowest mode of the waves that double the cell, at q = (1/2, 0, 0), is 15 cm⁻¹, moving the atoms mostly along b, with 57% of its kinetic energy on Xe, 20% on O and 17% on F. Under 40 cm⁻¹ the fit can be off by tens of cm⁻¹, and can hide a weak instability. A mode can be low because its atoms are heavy, so these shares needn't show which atom is held most loosely.", "At 600 K its phonons are strongly damped. Heat then also shifts their frequencies, which is left out, and can change the value by a third or more. The widths and the four-phonon share may be too high, and the conductivity too low, since the crystal has stiff bonds, with phonons up to 3317 cm⁻¹, and where such bonds swing, as in a molecular ion, this method can overstate four-phonon scattering. Hydrogen's zero-point motion is large, and its effect on the force constants is left out. In our test, r²SCAN gave LiH 1.5 times its measured conductivity, and NaH 3 times a pressed pellet's.", "A separate calculation of its harmonic spectrum, by frozen waves, found no imaginary mode at its own wavevectors."]}, "run_times": {"this_property": ["Drawing of randomly displaced supercells: 2 s on 4 vCPUs (Intel Xeon).", "r²SCAN+rVV10 single point, 50 runs: from 9 s (96 atoms, 3 k-points) to 29 s (96 atoms, 6 k-points) on 16 vCPUs (Intel Xeon), summing to 16 min.", "r²SCAN DFPT permittivity and Born charges with their ground state (32 atoms, 24 k-points, further k-points of its own for the field's response): 24 s on 16 vCPUs (Intel Xeon).", "phono3py and FourPhonon, phonon Boltzmann transport with three-phonon scattering and randomly sampled four-phonon processes, after a fit of force constants to given forces (32 atoms, 147 three-phonon q-points): 5.8 min on 16 vCPUs (AMD EPYC).", "Together these used 5.8 vCPU-hours."]}}